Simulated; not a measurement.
{"formula": "Yb2MgSi2", "space_group": "P4/mbm", "property": "magnetic ground state among collinear orders", "method": {"name": "r²SCAN", "program": "dft", "known_error": "On compounds of Ce, Yb and the actinides in our tests, it told rightly whether a magnet has a net moment or is an antiferromagnet in 29 of 41, and gave moments to 30 of 43 that have no magnetic order."}, "notes": ["The moments are spins alone, and a site's is that within a sphere whose radius is about 0.4 of its atom's shortest bond.", "The values with spin–orbit coupling rest on a further run, with no atom moved and the spins started along c. All the others leave it out.", "r²SCAN binds trivalent Yb too weakly, by about 0.6 eV for each Yb atom beyond its usual error, and divalent YbCl₂ by 0.4, in our tests against measurement. It also puts Yb's filled 4f levels too high, which narrows the gap of a compound of divalent Yb or closes it."], "caution": "Some of these results are doubtful; see the notes after them.", "structure": {"cell": {"a": 7.148, "c": 4.251}, "sites": [["Yb", "4g", 0.1761, 0.6761, 0], ["Mg", "2b", 0, 0, 0.5], ["Si", "4h", 0.383, 0.883, 0.5]], "relaxed_in": "r²SCAN", "starting_structure": "a calculated one from the Materials Project"}, "values": {"magnetic_order": "antiferromagnetic", "kind_of_order_is_decided_in_this_method": true, "net_moment_μB_per_formula_unit": 0.0, "site_moments_μB": {"Yb": [0.32, -0.32]}, "with_spin_orbit": {"sizes_of_spin_moments_μB": {"Yb": 0.21}}, "without_it_on_the_same_k_points": {"sizes_of_spin_moments_μB": {"Yb": 0.32}}, "list_of_orders": [{"order": "the ground state's order (spins opposed in all of the Yb–Yb pairs at 3.56 Å, half at 3.73 Å, none at 4.25 Å and all at 5.27 Å)", "energy_meV_per_magnetic_atom": -5.2}, {"order": "spins opposed in none of the Yb–Yb pairs at 3.56 Å, all at 3.73 Å, all at 4.25 Å and none at 5.27 Å", "energy_meV_per_magnetic_atom": -4.0}, {"order": "spins opposed in all of the Yb–Yb pairs at 3.56 Å, half at 3.73 Å, none at 4.25 Å and none at 5.27 Å", "energy_meV_per_magnetic_atom": -3.7}, {"order": "spins opposed in none of the Yb–Yb pairs at 3.56 Å, half at 3.73 Å, all at 4.25 Å and all at 5.27 Å", "energy_meV_per_magnetic_atom": -3.6}, {"order": "parallel spins", "energy_meV_per_magnetic_atom": 0}]}, "ground_state": {"method": "r²SCAN", "program": "dft", "energy_above_hull_meV_per_atom": 17}, "notes_on_the_results": {"notes": ["By their coarse meshes of k-points, the list's energies can be several meV off.", "Spins are opposed in all of the Yb–Yb pairs at 3.56 Å and in half at 3.73 Å. The spins form alternating (100) layers, 1.1 to 2.5 Å apart. DFT often gives a metal weak moments that the real one lacks, so this one's may not be real.", "This is the lowest state found from 12 collinear starts. The list's distances and energies, per Yb, are from rougher runs with fewer k-points, on the structure relaxed from parallel spins. With the full k-points, and relaxed only where that promised a gain, this state lies 5.1 meV per Yb below parallel spins. Relaxing this order promised next to no gain, so its structure is the one to which the parallel start relaxed. The list leaves out further states, from −3.3 up.", "Spin–orbit coupling takes the ground state's density of states at the Fermi level from 1.47 to 2.13 per eV per atom. So large a change may come from a sharp peak, and is then unreliable."]}}